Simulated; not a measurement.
{"formula": "Ca2As3", "space_group": "P2/c", "property": "electric field gradients and quadrupole couplings", "method": {"name": "r²SCAN", "program": "dft", "known_error": "In our tests on 74 crystals, 83 quadrupole couplings of various elements lay typically 10% from the measured ones, and within 25% four times in five, though small ones can be far off."}, "notes": ["The gradients are for atoms at rest. Vzz is the tensor's principal value of largest size. A coupling is the size of eQVzz/h, for the isotope's tabulated quadrupole moment Q (Stone, IAEA, INDC(NDS)-0833, 2021). A site's number counts its element's sites in the structure's order."], "caution": "Some of these results are doubtful; see the notes after them.", "values": {"sites": {"Ca1": {"Vzz_1e21_V_per_m2": -0.56, "asymmetry": 0.88, "isotope": "43Ca", "quadrupole_coupling_size_MHz": 0.556, "highest_NQR_line_MHz": 0.109}, "Ca2": {"Vzz_1e21_V_per_m2": 0.67, "asymmetry": 0.77, "isotope": "43Ca", "quadrupole_coupling_size_MHz": 0.656, "highest_NQR_line_MHz": 0.132}, "Ca3": {"Vzz_1e21_V_per_m2": 1.17, "asymmetry": 0.95, "isotope": "43Ca", "quadrupole_coupling_size_MHz": 1.15, "highest_NQR_line_MHz": 0.223}, "Ca4": {"Vzz_1e21_V_per_m2": 1.1, "asymmetry": 0.27, "isotope": "43Ca", "quadrupole_coupling_size_MHz": 1.08, "highest_NQR_line_MHz": 0.23}, "Ca5": {"Vzz_1e21_V_per_m2": -1.68, "asymmetry": 0.56, "isotope": "43Ca", "quadrupole_coupling_size_MHz": 1.65, "highest_NQR_line_MHz": 0.343}, "As1": {"Vzz_1e21_V_per_m2": -27.8, "asymmetry": 0.31, "Vzz_axis": "at 89° to its shortest bond (to As)", "isotope": "75As", "quadrupole_coupling_size_MHz": 209, "highest_NQR_line_MHz": 106}, "As2": {"Vzz_1e21_V_per_m2": -32.0, "asymmetry": 0.33, "Vzz_axis": "at 90° to its shortest bond (to As)", "isotope": "75As", "quadrupole_coupling_size_MHz": 241, "highest_NQR_line_MHz": 122}, "As3": {"Vzz_1e21_V_per_m2": 29.5, "asymmetry": 0.14, "Vzz_axis": "towards a neighbouring As", "isotope": "75As", "quadrupole_coupling_size_MHz": 222, "highest_NQR_line_MHz": 111}, "As4": {"Vzz_1e21_V_per_m2": 27.7, "asymmetry": 0.17, "Vzz_axis": "towards a neighbouring As", "isotope": "75As", "quadrupole_coupling_size_MHz": 208, "highest_NQR_line_MHz": 105}, "As5": {"Vzz_1e21_V_per_m2": -27.6, "asymmetry": 0.7, "Vzz_axis": "at 85° to its shortest bond (to As)", "isotope": "75As", "quadrupole_coupling_size_MHz": 208, "highest_NQR_line_MHz": 112}, "As6": {"Vzz_1e21_V_per_m2": -28.7, "asymmetry": 0.56, "Vzz_axis": "at 87° to its shortest bond (to As)", "isotope": "75As", "quadrupole_coupling_size_MHz": 216, "highest_NQR_line_MHz": 114}}}, "structure": {"cell": {"a": 11.997, "b": 5.825, "c": 18.099, "beta": 130.49}, "sites": [["Ca", "2e", 0, 0.0362, 0.25], ["Ca", "2f", 0.5, 0.0951, 0.25], ["Ca", "4g", 0.1349, 0.2615, 0.5105], ["Ca", "4g", 0.2393, 0.4536, 0.2488], ["Ca", "4g", 0.3748, 0.2448, 0.0005], ["As", "4g", 0.0755, 0.4566, 0.8412], ["As", "4g", 0.1614, 0.0484, 0.6738], ["As", "4g", 0.188, 0.2226, 0.0796], ["As", "4g", 0.2834, 0.27, 0.4213], ["As", "4g", 0.3961, 0.0991, 0.8447], ["As", "4g", 0.4543, 0.3951, 0.6661]], "relaxed_in": "r²SCAN", "starting_structure": "a calculated one from the Materials Project"}, "ground_state": {"method": "r²SCAN", "program": "dft", "energy_above_hull_meV_per_atom": 7, "magnetic_order": "none"}, "notes_on_the_results": {"notes": ["By Löwdin's projections, As2's p orbital along the axis of Vzz holds 1.56 electrons, and the two across it 1.02 each on average; As3's p orbital along the axis of Vzz holds 0.97 electrons, and the two across it 1.48 each on average; As6's p orbital along the axis of Vzz holds 1.53 electrons, and the two across it 1.03 each on average. These counts move charge from anions to cations, so they compare only between sites with like neighbours, and to about 0.03 electron. In our tests such counts followed large changes of a gradient, but not always those of about 10%.", "Where the asymmetry is near 1, Vzz's sign and axis say little.", "The remaining notes are on the crystal's structure and ground state.", "In r²SCAN, a gap as narrow as this crystal's is often half the real one, or less."]}, "run_times": {"this_property": ["r²SCAN single point with electric field gradients (40 atoms, 40 k-points): 40 s on 16 vCPUs (AMD EPYC).", "r²SCAN single point (40 atoms, 40 k-points): 54 s on 16 vCPUs (AMD EPYC).", "Together these used 25 vCPU-minutes."]}}